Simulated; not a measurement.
{"formula": "Ti3MoSn2", "space_group": "Cmmm", "property": "orbital make-up of the electronic states", "method": {"name": "r²SCAN, with Löwdin's projections of the states", "program": "our DFT code", "known_error": "In our tests on 61 crystals, our DFT code and VASP agreed within 0.05 eV on a centre and 1 point on a share nine times in ten, but another choice of orbitals often changes a share by 10 to 60% of itself, and typically moves a centre by 0.1 eV, or by 0.3 for an early metal's d and 0.7 for a metal's p."}, "notes": ["Our DFT code projects the states on free atoms' orbitals, made orthogonal by Löwdin's method, and our own script averages over energy, so counts and shares are approximate.", "A shell's centre is the mean energy of the middle 80% of its filled states, over all its element's atoms, and its marks are the means around their 10% and 90% points. Its count includes its share of the bonds, so a formally empty shell has one too.", "Energies are from the Fermi level, and states are counted down to −17 eV. A shell may have gaps between its marks, so its centre is a mean and needn't be a level. Weight in a distant band can pull a mark far out, and the centre too.", "Densities of states are of both spins, and are converged to about 5%, except beside narrow peaks and in dips. Those at the Fermi level are averaged over about 0.1 eV, so beside a steep edge they take in its tail.", "The rest of the states lies in shells that aren't named, such as most elements' outer s, or in no orbital, as between the atoms. Most metals' empty p shells aren't projected on, so their neighbours' counts and shares take in part of that weight.", "These states are calculated without spin–orbit coupling, which would split Sn 5p."], "caution": "The crystal's structure or ground state is in some doubt; see the notes after the results.", "structure": {"cell": {"a": 4.382, "b": 13.074, "c": 3.718}, "sites": [["Ti", "2a", 0, 0, 0], ["Ti", "4i", 0, 0.3338, 0], ["Mo", "2c", 0.5, 0, 0.5], ["Sn", "4j", 0, 0.1571, 0.5]], "relaxed_in": "r²SCAN", "starting_structure": "a calculated one from the Alexandria database"}, "values": {"filled_shells": {"Ti 3d": {"electrons_per_atom": 2.9, "centre_eV": -1.73, "lower_mark_eV": -4.4, "upper_mark_eV": -0.3}, "Mo 4d": {"electrons_per_atom": 5.5, "centre_eV": -1.96, "lower_mark_eV": -3.9, "upper_mark_eV": -0.9}, "Sn 5s": {"electrons_per_atom": 1.3, "centre_eV": -8.42, "lower_mark_eV": -10.0, "upper_mark_eV": -4.9}, "Sn 5p": {"electrons_per_atom": 3.0, "centre_eV": -3.42, "lower_mark_eV": -6.0, "upper_mark_eV": -1.3}}, "states_at_the_fermi_level_per_eV_per_atom": 0.55, "mean_states_per_eV_per_atom_in_ranges_from_the_fermi_level": {"−1.5 to 0 eV": 0.78, "−0.3 to 0 eV": 0.68, "0 to 0.3 eV": 0.63, "0 to 1.5 eV": 1.05}, "shares_at_the_fermi_level_percent": {"Ti 3d": 73, "Mo 4d": 11, "Sn 5p": 9, "Sn 5s": 2, "the rest": 5}, "states_at_the_fermi_level_per_eV_per_atom_of_its_element": {"Ti 3d": 0.81, "Mo 4d": 0.36, "Sn 5s": 0.03, "Sn 5p": 0.15}}, "ground_state": {"method": "r²SCAN", "program": "our DFT code", "energy_above_hull_meV_per_atom": 62, "magnetic_order": "antiferromagnetic"}, "notes_on_the_results": {"notes": ["Within 1.5 eV of the Fermi level the density of states, per eV and atom and averaged over about 0.1 eV, is highest (1.58) at +1.30 eV. Within 1.5 eV of the Fermi level it is lowest (0.42) at −0.70 eV.", "The remaining notes are on the crystal's structure and ground state.", "DFT often gives a metal weak moments that the real one lacks, so this one's may not be real."]}, "run_times": {"this_property": ["Our DFT code, r²SCAN single point with density of states (12 atoms, 240 k-points, 1,350-point k-mesh for the density of states, spin-polarised): 45 s on 16 vCPUs (AMD EPYC)."]}}